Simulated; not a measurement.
{"step": "SiH2I2* → SiH2I* + I*", "covered_by": "(Cp)*, 7 in the cell, or 3.9 a nm²", "abbreviations": {"Cp": "cyclopentadienyl, C5H5"}, "face": "C54-TiSi₂(111)", "about": "Part of a network of reactions for the thermal atomic layer deposition of TiSi2 on itself. The slab was cut from the crystal at rev-vdW-DF2's lattice (a = 4.805, b = 8.267, c = 8.541 Å), and is 6.9 Å thick, with its lowest 42% of atoms held and Si outermost. In rev-vdW-DF2 it had the lowest surface energy of 26 endings of 9 low-index faces that aren't polar, each in its smallest cell, at chemical potentials midway between those of the film's equilibria with its two neighbouring solids. In rev-vdW-DF2's tests of this slab with Cl, CO and an adatom, a finer k-mesh than the energies' moved an energy of adsorption by up to 0.01 eV (1.1%), a wider cell (where the site was the same) by 0.006 eV (0.5%), and more held layers by 0.04 eV (3.5%), where the percentages are of those energies' mean size. The film is taken to be this form of the crystal, though it may grow in another, or be amorphous.", "method": "Plane-wave PAW DFT in our DFT code. rev-vdW-DF2 made the structures and vibrations, from starts that learned potentials proposed, and r²SCAN+rVV10, optB88-vdW and RPBE are single points on those structures. optB88-vdW is close kin to rev-vdW-DF2, so their agreement shows little. RPBE has no dispersion, so it binds large fragments too weakly, to the slab and to each other. A star marks what is adsorbed. Energies are electronic, with no zero-point energy unless they say so. PET-MAD ran with D3 dispersion. The slab is Ti32Si64, with its lowest 40 atoms held, in a cell of 1.82 nm² by 27.5 Å, with a dipole correction. Its k-mesh is 2×2 shifted for structures and 2×2 shifted for energies, which are extrapolated from a Gaussian smearing of 0.2 eV. Each energy had a search for lower electronic states. rev-vdW-DF2's also tested for a magnet, and the other methods have spin only where it found one. In a bond or a structure the slab's atoms are marked (s) and the layer's (l), and z is from the slab's highest atom under the layer alone. Atoms count as bonded within 1.22 times the sum of their covalent radii plus 0.1 Å, and hollows of different stacking aren't told apart. Wavenumbers are with the slab held still, so by the reduced mass the stretch of a bond to one of its atoms is too low, by up to about half where that atom is much the lighter. The layer is held still too, so the stretch of a heavy atom's bond to one of its light atoms can be several times too low. The layer's copies are spectators, and whatever the equation names is added to them. Every structure has that same count, which stay whole on the slab but are arranged anew, and its energy is taken against the layer alone, as its own search arranged it, which needn't be the lowest way. What is added can squeeze the spectators into the rest of a small cell, which can cost more than on a wide face at this coverage. Only a metal atom that is added, bare or in a complex, may bond to spectators, and not if one of its ligands is their like. Any other bond to one counts as another species, and so as another step. Whether such a layer would form, or last at a process's temperature, isn't tested here. Each reactant and product is at its lowest found, in a cell of its own with the whole layer. But SiH2I2* was sought by landing the free molecule, so a lower form may lie behind a barrier. A path may pass through such a form, and the values still count from the given one.", "the_layer_alone_in_rev-vdW-DF2": {"copies_by_their_bonds": {"C to 1 Si": 6, "C to 1 Si and 1 Ti; H to 1 Ti": 1}}, "search": "The learned potential PET-MAD began 18 scans and 40 guesses with the bonds half made, tried tops in 80 further arrangements of the spectators, and refined the lowest. DFT tried 2 of its lowest paths, and a lower one may exist. Moves between sites, of the spectators too, are taken to be faster than the step.", "known_errors": ["Against 15 barriers of small molecules on Ru, Rh, Ir and NiAl, derived from measurements (three are those of functionals that match molecular beams, one of them RPBE), the mean absolute error was 0.41 eV (46% of the mean size) in rev-vdW-DF2, 0.50 (55%) in r²SCAN+rVV10, 0.35 (39%) in optB88-vdW and 0.16 (18%) in RPBE. On average rev-vdW-DF2 put the 7 from the gas 0.56 eV (77%) too low, the 5 splittings on the surface 0.29 eV (31%) too low and the 3 recombinations 0.28 eV (22%) too high. In rev-vdW-DF2, 29 differences between them of over 0.2 eV (0.87 on average) were 58% off, and 86% had the right sign. So rev-vdW-DF2 missed our pass mark (0.2 eV and 25%, with differences under 50% off and 85% right in sign). RPBE met it. Trends between faces are barely tested. No measured case had a halogen, a precursor or a large ligand, or was on Mo or a silicide.", "That check is of clean faces. Among spectators only two values were checked, water's binding among O on Ru and CO's barrier to burning among O on Rh (with 0.44 of a layer, against the measured 0.5), and the mean absolute error was 0.18 eV (20% of the mean size) in rev-vdW-DF2, 0.33 (37%) in r²SCAN+rVV10, 0.18 (21%) in optB88-vdW and 0.27 (30%) in RPBE. These are too few for a pass.", "A lower arrangement may exist. A fragment that is no step's reactant has seldom had such a start.", "Of 161 random states and tops on covered faces, a search twice as long from another seed found one lower by over 0.1 eV for 29 (18%), by 1.12 eV at most, and only a higher one for 25. It found one for 1 of the 2 that had none.", "In 14 random cases with no spin in the narrower cells, VASP's r²SCAN+rVV10 gave the saddles' heights over their two ends within 0.008 eV of this program's on average (1.0% of their mean size), and 0.04 eV at worst."], "outcome": "On the lowest proposed path DFT found no saddle, and its start relaxed straight to the products. The top is no stationary point: DFT relaxed it with its reacting coordinates held where PET-MAD's path was highest, and with springs on any other bond within the adsorbate that was about to part.", "top_above_the_reactants_eV": {"covered": {"rev-vdW-DF2": 0.79, "r²SCAN+rVV10": 0.84, "optB88-vdW": 1.13, "RPBE": 1.98, "range": "1.19 eV, 100% of their mean size (0.34 eV without RPBE)"}, "clean": {"r²SCAN+rVV10": 0.41, "optB88-vdW": 0.41, "RPBE": 0.25}}, "top_above_the_free_molecule_eV": {"covered": {"rev-vdW-DF2": 0.31, "r²SCAN+rVV10": 0.34, "optB88-vdW": 0.48, "RPBE": 2.25, "range": "1.94 eV, 230% of their mean size (0.17 eV without RPBE)", "signs": "agree"}, "clean": {"r²SCAN+rVV10": -0.09, "optB88-vdW": -0.17, "RPBE": 0.59}}, "top_above_the_products_eV": {"covered": {"rev-vdW-DF2": 0.69, "r²SCAN+rVV10": 0.63, "optB88-vdW": 0.94, "RPBE": 1.31, "range": "0.68 eV, 76% of their mean size (0.31 eV without RPBE)"}, "clean": {"r²SCAN+rVV10": 1.34, "optB88-vdW": 1.28, "RPBE": 1.09}}, "reaction_energy_eV": {"covered": {"rev-vdW-DF2": 0.1, "r²SCAN+rVV10": 0.22, "optB88-vdW": 0.19, "RPBE": 0.67, "range": "0.57 eV, 193% of their mean size (0.12 eV without RPBE)", "signs": "agree"}, "clean": {"rev-vdW-DF2": -0.97, "r²SCAN+rVV10": -0.92, "optB88-vdW": -0.87, "RPBE": -0.84}}, "rates": {"about": "By transition-state theory, at kT/h over the highest in free energy of the top and the two sides, with no tunnelling, diffusion or count of equivalent paths. Where two fragments meet, a constant is per site, and is to be multiplied by both coverages. The adsorbate's atoms vibrate harmonically on a rigid slab, with imaginary modes and those under 50 cm⁻¹ raised to that, which understates the entropy of what is loosely bound. They leave out the layer's own vibrations and the entropy of its arrangements.", "°C": [200, 300, 400], "forward": {"rev-vdW-DF2_zero_point_change_to_the_top_eV": -0.09, "rev-vdW-DF2_prefactor_over_the_top_at_300_°C_per_s": "2.4e+11", "log10_rate_constant_per_s": {"rev-vdW-DF2": [3.9, 5.2, 6.1], "r²SCAN+rVV10": [3.3, 4.8, 5.8], "optB88-vdW": [0.3, 2.3, 3.6], "RPBE": [-8.7, -5.2, -2.7], "range": [12.6, 10.4, 8.8], "range_without_RPBE": [3.6, 2.9, 2.5]}}, "backward": {"rev-vdW-DF2_zero_point_change_to_the_top_eV": -0.06, "rev-vdW-DF2_prefactor_over_the_top_at_300_°C_per_s": "2.1e+12", "log10_rate_constant_per_s": {"rev-vdW-DF2": [5.6, 6.8, 7.7], "r²SCAN+rVV10": [6.3, 7.4, 8.1], "optB88-vdW": [3.0, 4.6, 5.8], "RPBE": [-0.9, 1.4, 3.0], "range": [7.2, 6.0, 5.1], "range_without_RPBE": [3.3, 2.8, 2.3]}}, "from_the_gas": {"about": "Of an ideal gas that is trapped at every collision, and then either leaves or takes this step, on 15 sites a nm². It assumes a free way to where the path begins, which may be a ready hole in the layer, so the real chance may be orders of magnitude lower.", "collisions_per_site_and_s_at_10_Pa": [4800.0, 4400.0, 4000.0], "log10_chance_per_collision_if_the_way_in_is_free": {"rev-vdW-DF2": [-8.5, -7.9, -7.4], "r²SCAN+rVV10": [-8.8, -8.1, -7.6], "optB88-vdW": [-10.3, -9.4, -8.7], "RPBE": [-29.2, -24.9, -21.9], "range": [20.7, 17.0, 14.5], "range_without_RPBE": [1.8, 1.5, 1.3]}}}, "in_rev-vdW-DF2": {"apart": {"SiH2I2*": "it lies clear of the slab", "I*": "I to 1 Si and 2 Ti", "SiH2I*": "Si to 1 Si and 1 Ti; H to 1 Ti"}, "along_the_path": {"top": {"eV_against_the_top_on_the_structures_mesh": 0.0, "parting_I1–Si2_Å": 3.1, "bonded": "I to 1 Si and 1 Ti; Si to 2 Si and 2 Ti; H to 1 Ti"}, "after": {"eV_against_the_top_on_the_structures_mesh": -0.38, "parting_I1–Si2_Å": 3.78, "bonded": "I to 2 Si and 1 Ti; Si to 1 Si and 1 Ti; H to 1 Ti"}}, "at_the_top": {"bonds_to_the_slab_Å": {"I1–Si(s)": [2.72], "I1–Ti(s)": [2.95], "Si2–Si(s)": [2.37, 2.82], "Si2–Ti(s)": [2.5, 3.13], "H3–Ti(s)": [1.83]}, "own_bonds_Å": {"I1–Si2": 3.1, "Si2–H3": 1.77, "Si2–H4": 1.54, "Si2–I5": 2.56}, "bader_charge_e": -0.69, "bader_charges_e": {"I1": -0.32, "Si2": 1.13, "H3": -0.45, "H4": -0.61, "I5": -0.45}, "work_function_eV": {"the_layer_alone": 4.3, "with_it": 4.28}, "wavenumbers_cm-1": "41 53 66 75 79 120 192 237 319 461 570 624 730 1417 1801", "to_the_nearest_spectators_Å": ["I1–H(l) 2.89", "I5–H(l) 3.17", "I1–C(l) 3.29"], "structure_Å": "I1 0.00 0.00 1.37; Si2 -1.54 -2.60 0.69; H3 -0.12 -3.65 0.58; H4 -2.54 -1.44 0.59; I5 -1.98 -3.41 3.08; Ti(s) -0.83 1.20 -1.20; Si(s) 0.12 -1.17 -1.09; Ti(s) -2.47 -1.30 -2.01; Ti(s) -0.35 -3.64 -1.24; Si(s) -2.75 -4.32 -0.40; H(l) -2.31 -0.51 3.04; H(l) -3.59 -5.78 1.74; C(l) 0.48 2.95 2.74"}}, "notes": ["SiH2I2* is bound differently on the clean face (I to 1 Ti), so the two faces' values are of unlike states.", "Some of the clean face's values are from a cell of another width.", "In RPBE the reactant lies above the free molecule at this structure, so barriers and rates from that state mean little there."], "doubts": ["The barrier to getting through the layer from the gas has no estimate here, and may be what limits this step.", "Some of these results are doubtful; see the notes after them."], "notes_on_the_results": {"doubts": ["In rev-vdW-DF2 1 of 4 starts of SiH2I2* didn't stay as they were. The lowest of those became SiH2I* + I*, 0.43 eV above the given state, which may be short-lived.", "On PET-MAD 11 of 56 starts of SiH2I2* broke up, so it may split where it reaches the slab, as most of those starts put it in a ready hole in the layer. Its state is only the lowest that stayed whole.", "SiH2I2* on the clean face has a pose 0.46 eV lower in rev-vdW-DF2 that counts as broken, though its Si–H distance is only 2.06 Å, so its energy depends on where a bond is taken to end.", "In rev-vdW-DF2 2 of 5 starts of SiH2I2* on the clean face didn't stay as they were. The lowest of those became SiHI2* + H*, 0.46 eV below the given state, which may be short-lived.", "On PET-MAD 17 of 112 starts of SiH2I2* on the clean face broke up, so it may split as it lands. Its state is only the lowest that stayed whole.", "I*, with the layer, moves an atom of the slab by about 1.17 Å, so it doesn't simply lie on the face as that was cut.", "Another path has a saddle in rev-vdW-DF2, at +0.53 eV from this top."]}, "run_times": ["a search for a fragment's layers with the learned potential PET-MAD (216 atoms): 9,488 s on 16 vCPUs (AMD EPYC).", "anneals by molecular dynamics, and relaxations with a learned potential, and not DFT (166 atoms): 108 s on one shared H100.", "relaxations with a learned potential, and not DFT (166 atoms): 3 s on one shared H100.", "rev-vdW-DF2 relaxation of a slab in our DFT code, 4 runs (166 atoms): 396 to 634 s each on 16 vCPUs (AMD EPYC).", "rev-vdW-DF2 single point on a slab in our DFT code, with a search for lower electronic states, 4 runs (166 to 171 atoms): 188 to 326 s each on 16 vCPUs (AMD EPYC, Intel Xeon).", "a search for a fragment's poses with the learned potential PET-MAD (101 atoms): 769 s on 16 vCPUs (AMD EPYC).", "a search for a step's saddles with the learned potential PET-MAD, 2 runs (101 to 171 atoms): 1,347 to 2,366 s each on 16 vCPUs (AMD EPYC).", "a search for a fragment's poses among spectators with the learned potential PET-MAD (171 atoms): 4,164 s on 16 vCPUs (Intel Xeon).", "rev-vdW-DF2 search for a saddle and its ends in our DFT code, with the learned potential PET-MAD choosing the steps (171 atoms): 6,536 s on 16 vCPUs (Intel Xeon).", "r²SCAN+rVV10 single point on a slab in our DFT code, with a search for lower electronic states, 2 runs (166 to 171 atoms): 434 to 461 s each on 16 vCPUs (Intel Xeon).", "optB88-vdW single point on a slab in our DFT code, with a search for lower electronic states, 2 runs (166 to 171 atoms): 56 to 63 s each on 16 vCPUs (AMD EPYC, Intel Xeon).", "RPBE single point on a slab in our DFT code, with a search for lower electronic states, 2 runs (166 to 171 atoms): 35 to 63 s each on 16 vCPUs (AMD EPYC, Intel Xeon).", "rev-vdW-DF2 force constants of an adsorbate by finite differences in our DFT code (171 atoms): 740 s on 16 vCPUs (Intel Xeon)."]}